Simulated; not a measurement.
{"formula": "V3CrAl", "space_group": "C2/m", "property": "orbital make-up of the electronic states", "method": {"name": "r²SCAN, with Löwdin's projections of the states", "program": "our DFT code", "known_error": "In our tests on 61 crystals, our DFT code and VASP agreed within 0.05 eV on a centre and 1 point on a share nine times in ten, but another choice of orbitals often changes a share by 10 to 60% of itself, and typically moves a centre by 0.1 eV, or by 0.3 for an early metal's d and 0.7 for a metal's p."}, "notes": ["Our DFT code projects the states on free atoms' orbitals, made orthogonal by Löwdin's method, and our own script averages over energy, so counts and shares are approximate.", "A shell's centre is the mean energy of the middle 80% of its filled states, over all its element's atoms, and its marks are the means around their 10% and 90% points. Its count includes its share of the bonds, so a formally empty shell has one too.", "Energies are from the Fermi level, and states are counted down to −17 eV. A shell may have gaps between its marks, so its centre is a mean and needn't be a level. Weight in a distant band can pull a mark far out, and the centre too.", "Densities of states are of both spins, and are converged to about 5%, except beside narrow peaks and in dips. Those at the Fermi level are averaged over about 0.1 eV, so beside a steep edge they take in its tail.", "The rest of the states lies in shells that aren't named, such as most elements' outer s, or in no orbital, as between the atoms. Most metals' empty p shells aren't projected on, so their neighbours' counts and shares take in part of that weight.", "The remaining notes are on the crystal's structure and ground state.", "r²SCAN puts the magnetic metals Cr, Fe and Co too low in energy beside many of their compounds, so one that has been made can seem unstable, most of all where that element is among its competing phases.", "r²SCAN can give a metal moments that are too large, or that the real one lacks, and can choose the wrong order."], "values": {"filled_shells": {"V 3d": {"electrons_per_atom": 3.9, "centre_eV": -1.46, "lower_mark_eV": -3.1, "upper_mark_eV": -0.3}, "Cr 3d": {"electrons_per_atom": 5.2, "centre_eV": -1.75, "lower_mark_eV": -3.2, "upper_mark_eV": -0.6}, "Al 3p": {"electrons_per_atom": 2.6, "centre_eV": -2.78, "lower_mark_eV": -5.4, "upper_mark_eV": -0.6}}, "states_at_the_fermi_level_per_eV_per_atom": 1.0, "mean_states_per_eV_per_atom_in_ranges_from_the_fermi_level": {"−1.5 to 0 eV": 1.38, "−0.3 to 0 eV": 1.05, "0 to 0.3 eV": 0.89, "0 to 1.5 eV": 0.64}, "shares_at_the_fermi_level_percent": {"V 3d": 69, "Cr 3d": 14, "Al 3p": 8, "the rest": 10}, "states_at_the_fermi_level_per_eV_per_atom_of_its_element": {"V 3d": 1.15, "Cr 3d": 0.72, "Al 3p": 0.38}}, "structure": {"cell": {"a": 9.441, "b": 3.06, "c": 9.497, "beta": 88.98}, "sites": [["V", "4i", 0.0416, 0, 0.3538], ["V", "4i", 0.1476, 0, 0.0434], ["V", "4i", 0.3559, 0, 0.4614], ["Cr", "4i", 0.4671, 0, 0.1478], ["Al", "4i", 0.2432, 0, 0.7502]], "relaxed_in": "r²SCAN", "starting_structure": "a calculated one from the Alexandria database"}, "ground_state": {"method": "r²SCAN", "program": "our DFT code", "energy_above_hull_meV_per_atom": 130, "magnetic_order": "antiferromagnetic"}, "notes_on_the_results": {"notes": ["Within 1.5 eV of the Fermi level the density of states, per eV and atom and averaged over about 0.1 eV, is highest (1.74) at −1.15 eV. It stays above half of that from −2.93 to +0.13 eV, which reaches beyond those 1.5 eV. Within 1.5 eV of the Fermi level it is lowest (0.33) at +0.95 eV."]}, "run_times": {"this_property": ["Our DFT code, r²SCAN single point with density of states (20 atoms, 576 k-points, 3,872-point k-mesh for the density of states, spin-polarised): 6.6 min on 16 vCPUs (Intel Xeon)."]}}